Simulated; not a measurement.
{"formula": "Na6FeBr2Cl6", "space_group": "Fm-3m", "property": "refractive index and optical absorption", "method": {"name": "r²SCAN+U+rVV10 by independent particles, moved to HSE06's gap, without excitons, local fields, phonons or spin–orbit coupling", "program": "dft", "known_error": "We have no test on magnets, and in our tests on 54 other crystals with direct gaps over 1.2 eV, it missed the refractive index measured below the gap by 3% on average."}, "notes": ["In a magnet one shift for all transitions is crude, and those within an ion's own shell, which colour many such crystals, are missing. Its magnetic order, with its orbitals, has less symmetry than the given structure, and so adds to any difference between polarisations. Domains, or warmth, would average that part out.", "The onsets share the error of HSE06's gap. In our tests on 44 magnetic insulators of 3d metals, HSE06 missed the measured gap, mostly an edge of absorption, by 0.7 eV on average, and was usually too wide.", "The remaining notes are on the crystal's structure and ground state.", "In our tests on five chlorides and bromides, the gap in r²SCAN with a U was up to 1.5 eV too narrow.", "r²SCAN+U+rVV10 can choose the wrong magnetic order, or give one to a crystal that really has none."], "caution": "Some of these results are doubtful; see the notes after them.", "values": {"refractive_index_at_long_wavelengths": 1.64, "electronic_permittivity": 2.69, "refractive_index_at_589_nm": 1.66, "abbe_number": 42, "onset_of_direct_absorption_at_1_per_μm_eV": 5.29, "onset_above_band_gap_eV": 1.32, "onset_of_direct_absorption_at_10_per_μm_eV": 5.95, "direct_absorption_at_589_nm_per_μm": 0, "efficiency_of_an_ideal_solar_cell_0.5_μm_thick_by_direct_absorption_percent": 0.0}, "structure": {"cell": {"a": 11.272}, "sites": [["Na", "24d", 0, 0.25, 0.25], ["Fe", "4a", 0, 0, 0], ["Br", "8c", 0.25, 0.25, 0.25], ["Cl", "24e", 0.2245, 0, 0]], "relaxed_in": "r²SCAN+U+rVV10 (U = 2.5 eV on Fe)", "starting_structure": "a calculated one, made by putting other elements into a structure from the Materials Project or the Crystallography Open Database and relaxing it with the learned potential PET-OMat"}, "ground_state": {"method": "r²SCAN+U+rVV10", "program": "dft", "energy_above_hull_meV_per_atom": 18, "magnetic_order": "antiferromagnetic", "kind_of_order_is_decided_in_this_method": false}, "notes_on_the_results": {"notes": ["Every transition is moved up by 0.67 eV, which makes the least direct gap 3.96 eV, as in HSE06. That is also its band gap.", "The transition across r²SCAN+U+rVV10's least direct gap is forbidden or nearly so: its Kane energy 2|p|²/m is under 0.01 eV. No transition at that point up to 3.0 eV higher has a mean Kane energy of 1 eV.", "Direct absorption that is under 1 per μm, but can still matter in a thick piece, begins at the least direct gap of 3.96 eV.", "The polarisations' onsets lie close together: their spread, from where one reaches 1 per μm to where all do, is 0.03 eV.", "Up to 11 eV, the mean ε₂, smoothed by 0.1 eV, has a peak of 5.0 at 10.0 eV.", "The order of its spins splits polarisations that the given structure makes alike, so the spread of the onsets is unsure, and the birefringence may owe something to that order.", "The remaining notes are on the crystal's structure and ground state.", "The magnetic order is undecided, since the lowest states are too close to rank with confidence. The spins lie 8.0 Å or more apart and hardly couple, so they would be paramagnetic at all but the lowest temperatures.", "The gap depends on the order: in r²SCAN+U+rVV10 and on the same k-points, another state, with a net moment of 4.0 μB per formula unit, has a gap that is 0.07 eV narrower."]}, "run_times": {"this_property": ["HSE06 single point with band energies (30 atoms, 8 k-points, bands at 3 k-points, spin-polarised): 82 s on 32 vCPUs (Intel Xeon).", "r²SCAN+U+rVV10 single point with independent-particle optics (30 atoms, 64 k-points, 267 bands, k·p interpolation between the k-points, spin-polarised): 2.0 min on 16 vCPUs (AMD EPYC).", "r²SCAN+U+rVV10 single point with independent-particle optics (30 atoms, 64 k-points, 1 k-point for the optics, 69 empty bands, spin-polarised): 2.0 min on 16 vCPUs (Intel Xeon).", "Together these used 1.8 vCPU-hours."]}}